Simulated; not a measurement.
{"formula": "KInMo2O8", "space_group": "Pnma", "property": "relaxed structure and formation energy", "method": {"name": "r²SCAN", "program": "dft", "known_error": "On oxides and halides in our tests, it missed measured formation enthalpies by 0.07 eV per atom and volumes by 1% on average. Its competing phases and elements may have used any of our builds. Put on one zero, their energies agreed within 0.13 meV per atom in nine of ten, but about one magnetic run in fifty ended in another state."}, "notes": ["A learned potential took the relaxation's first steps, and DFT finished it. No distortion of lower symmetry was looked for, except any that an order of spins or orbitals brings, so the crystal may be unstable against one.", "The hull is built from a list of measured and predicted phases of these elements, in the same method. Most of those were relaxed by a learned potential and then loosely by DFT, which in a few left the potential's cell as it was.", "In our tests the cohesive energies of 22 transition metals missed by 0.4 eV per atom on average, and a compound carries its elements' errors in proportion.", "A label such as Mo1 counts that element's sites, in the structure's order.", "The formation energy is relative to bcc K, tetragonal In, bcc Mo and O₂ molecules.", "Our list of phases has no other structure of this formula, so none was compared.", "In a wide-gap oxide of Ti, V, Nb, Ta, Mo or W, the gap in r²SCAN is typically 0 to 15% below the measured edge of absorption, by our tests."], "caution": "Some of these results are doubtful; see the notes after them.", "structure": {"cell": {"a": 14.821, "b": 5.878, "c": 8.781}, "sites": [["K", "4c", 0.1262, 0.25, 0.0503], ["In", "4c", 0.3937, 0.25, 0.1961], ["Mo", "4c", 0.2171, 0.25, 0.4977], ["Mo", "4c", 0.4609, 0.25, 0.7844], ["O", "4c", 0.14, 0.25, 0.3528], ["O", "4c", 0.3262, 0.25, 0.4095], ["O", "4c", 0.3516, 0.25, 0.7201], ["O", "4c", 0.4652, 0.25, 0.985], ["O", "8d", 0.0188, 0.0069, 0.7922], ["O", "8d", 0.198, 0.503, 0.6057]], "relaxed_in": "r²SCAN", "before_relaxation": {"source": "a measured one from the Crystallography Open Database", "space_group": "Pnma", "cell": {"a": 14.79, "b": 5.879, "c": 8.729}, "sites": [["K", "4c", 0.1228, 0.25, 0.0457], ["In", "4c", 0.3942, 0.25, 0.1969], ["Mo", "4c", 0.2159, 0.25, 0.4972], ["Mo", "4c", 0.4615, 0.25, 0.7835], ["O", "4c", 0.1399, 0.25, 0.3496], ["O", "4c", 0.3272, 0.25, 0.4091], ["O", "4c", 0.3517, 0.25, 0.714], ["O", "4c", 0.4697, 0.25, 0.9761], ["O", "8d", 0.0182, 0.0071, 0.792], ["O", "8d", 0.1949, 0.5017, 0.6075]]}}, "values": {"formation_energy_eV_per_atom": -2.138, "energy_above_hull_meV_per_atom": 0, "cohesive_energy_eV_per_atom": 5.24, "band_gap_eV": 4.24, "gap_is_direct": false, "least_direct_gap_eV": 4.26, "density_g_per_cm3": 4.11, "volume_Å3_per_atom": 15.94, "magnetic_order": "none", "dimensions_of_bonding": 3, "is_polar": false, "nearest_neighbours_Å": {"Mo–O": 1.71, "In–O": 2.12, "K–O": 2.66}, "neighbours": {"K": "11 O at 2.66 to 3.31 Å", "In": "6 O at 2.12 to 2.16 Å [InO₆ octahedron, angles 85 to 93°]", "Mo1 and Mo2": "4 O at 1.71 to 1.80 Å [MoO₄ tetrahedron, angles 105 to 113°]", "O1": "1 Mo at 1.71 Å and 1 K at 2.66 Å", "O2 and O5": "1 Mo at 1.79 to 1.80 Å, 1 In at 2.12 to 2.16 Å (Mo–O–In 134 to 144°) and 2 K at 2.97 to 3.27 Å", "O3": "1 Mo at 1.72 Å and 2 K at 3.31 Å", "O4": "1 Mo at 1.76 Å and 1 In at 2.13 Å (Mo–O–In 148°)", "O6": "1 Mo at 1.79 Å, 1 In at 2.14 Å (Mo–O–In 150°) and 1 K at 3.02 Å"}, "shortest_distances_of_other_pairs_Å": {"In–Mo": 3.65, "K–Mo": 3.77}, "lowest_mixture_of_other_formulas": [{"formula": "In2Mo3O12", "space_group": "P2_1/c", "share_of_atoms": 0.567, "formation_energy_eV_per_atom": -2.044, "structure_is_from": "the Materials Project"}, {"formula": "K5InMo4O16", "space_group": "C2/c", "share_of_atoms": 0.433, "formation_energy_eV_per_atom": -2.232, "structure_is_from": "the Materials Project"}], "energy_above_that_mixture_meV_per_atom": -13}, "measured": ["Measured at an unlisted temperature: a = 14.790 Å, b = 5.879 Å and c = 8.729 Å (Kristallografiya 16, 292, 1971; COD 1526670). The relaxed volume is 0.8% larger. In the measured cell, the relaxed fractional coordinates put every atom within 0.11 Å of its measured place.", "Measured: volume 15.81 Å³/atom (diffraction)."], "notes_on_the_results": {"notes": ["In a separate calculation of its elastic constants at 0 K, a strain lowered the structure's energy, so it came out mechanically unstable. These values are for it undistorted.", "Through its 6 O, In shares corners with 6 Mo. Through its 4 O, each Mo shares corners with 3 In. That count leaves out K.", "The relaxed crystal is itself among the listed phases, one from the Materials Project, and the Materials Project or the COD lists a sample in its space group.", "No moments survive from a start with parallel spins.", "The band gap is indirect, from Γ to the zone-boundary point k = (0, 0.5, 0.5). The least direct gap lies at the zone-boundary point k = (0, 0.5, 0). Here k is in the reciprocal axes of the conventional cell."]}, "run_times": {"relaxation_and_ground_state": ["The learned potential PET-MAD, first guess at the structure, which DFT may not use (48 atoms): 18 s on 4 vCPUs (AMD EPYC).", "r²SCAN single point, 2 runs (48 atoms): 16 s (12 k-points, spin-polarised) and 19 s (60 k-points) on 16 vCPUs (AMD EPYC).", "r²SCAN relaxation (48 atoms, 12 k-points, 5 steps): 14 s on 16 vCPUs (AMD EPYC).", "r²SCAN single point with band energies, 3 runs (48 atoms, 12 k-points): from 24 s (bands at 18 k-points) to 50 s (bands at 81 k-points) on 16 vCPUs, summing to 1.8 min.", "Together these used 43 vCPU-minutes."]}}